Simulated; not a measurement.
{"title": "Co-reactant's ligand exchange, on amorphous InGaZnO₄ with 6.9 OH per nm²: first SiH₃(NiPr₂) binds at O–H and loses NiPr₂ as HNiPr₂; and in this step H₂O replaces the grafted group's H with OH, releasing H₂", "sort": "co-reactant's ligand exchange", "process": "Steps of this sort occur in a co-reactant's half-cycle of atomic layer deposition. These molecules and this surface are one of many combinations that were calculated for comparison, and need not be a working process.", "equation": "O–SiH₃* + H₂O → O–SiH₂(OH)* + H₂", "notation": "A star marks what is bound to the surface. The atoms before a grafted atom count the surface's hydrogens that its ligands have taken, and it may be bonded to more. NiPr₂ is diisopropylamido.", "surface": "amorphous InGaZnO₄ with 6.9 OH per nm², carrying the product of O–H* + SiH₃(NiPr₂) → O–SiH₃* + HNiPr₂. Its Si atom is bonded to one O of the face's own", "molecules": ["SiH₃(NiPr₂), (diisopropylamino)silane (DIPAS)", "H₂O, water", "H₂, hydrogen"], "series": [{"series": "on several surfaces: first SiH₃(NiPr₂) binds at X–H and loses NiPr₂ as HNiPr₂; and in this step H₂O replaces the grafted group's H with OH, releasing H₂", "what_changes": "the surface", "here": "amorphous InGaZnO₄ with 6.9 OH per nm²"}], "method": {"slab": "The slab was cut from a glass that the learned potential PET-MAD-S 1.6 quenched from the melt, and that r²SCAN+rVV10 relaxed to zero stress. Its lower part is held, and carries three split water molecules. That potential placed the water, and annealed the slab, and r²SCAN+rVV10 then chose among several forms. This is one patch of 1.2 nm² of one glass, whose sites differ from each other and from other patches'. For this record DFT relaxed all but the 49 held atoms of the slab's 108 (Ga₁₂In₁₂Zn₁₂SiH₁₆O₅₅), in a periodic cell of 10.83 by 10.76 Å at 88° (1.16 nm²) that is 27.5 Å high.", "dft": "Plane-wave PAW DFT in our DFT code, with a cutoff of 540 eV (around which the plane waves fade out), the Γ point alone, Gaussian smearing of 0.01 eV and a dipole correction. Each gas is one molecule in a box, at the same cutoff. Structures were converged on r²SCAN+rVV10's own forces, to 0.03 eV/Å unless a doubt says otherwise, by our optimiser, in which a learned potential only chooses the next point. Each energy is then a single point with a search for lower electronic states, magnetic ones included. The values in HSE06-D3(BJ), rev-vdW-DF2, RPBE and ωB97M-V are such single points on r²SCAN+rVV10's structures, and not those methods' own minima or saddles. RPBE has no dispersion term, so can put a state that dispersion binds, as it does a large adsorbed molecule, far too high.", "search": "Paths were searched with the potential PET-MAD (PET-MAD-S 1.6, learned from r²SCAN without spin), with D3(BJ) added. From 9 choices of reacting atoms it relaxed 205 poses with the bonds half made, tried to climb from 34 of them to saddles, and drove the bonds from 20 other starts, and found 24 paths, repeats included. The choices were of these sorts: at the grafted Si, with the molecule's hydrogen going straight to the H; at the grafted Si, with the molecule's proton passed on by an OH bonded to one Ga and one In; at the grafted Si, with the molecule's proton passed on by an OH bonded to one Ga; at the grafted Si, with the molecule's proton passed on by an OH bonded to two Zn. A second learned potential made 172 further searches for saddles and relaxed 200 poses of the adsorbed gas. 10 of the lowest paths were then tried in DFT. The record gives one that runs downhill from the gas if there is one, and otherwise the lowest, preferring those without side reactions. Each saddle has a negative curvature in DFT, and was followed down on both sides. A lower path, or another reaction altogether, may exist. Any barrier between the gas and the path's start wasn't searched for in DFT.", "zero_point_terms": "They are harmonic, from the vibrations of 11 atoms at and around the reacting bonds, with all the others held. Each is for r²SCAN+rVV10's own states, and needn't suit a method whose value is between others.", "warnings": "The optimiser's points go through the program's interface for dynamics, which can warn of a trajectory's energy whenever the search jumps to an unrelated structure. A real change of electronic state at a given structure shows against its single point, and is then listed as a doubt."}, "known_errors": ["This sort of step missed our check against measurements. Against 4 measured apparent activation energies, of silanes with silica's OH and of water with Al–CH₃, with zero-point terms added, r²SCAN+rVV10 was off by 0.27 eV on average (31% of their mean size), and too low in 2. On the same structures the error was 0.26 eV (30%) in HSE06-D3(BJ), 0.28 eV (33%) in rev-vdW-DF2, 0.48 eV (56%) in RPBE. Of 5 differences over 0.3 eV between those cases, r²SCAN+rVV10 had the right sign in 3, and was off by 0.45 eV (55%) on average. One reference was measured in supercritical CO₂, and one is our slope through two measured rates. No barrier of a metal precursor, or on a nitride, was checked. As a rough test of energies, one molecule's ligand exchanges in r²SCAN+rVV10 released this share of a whole cycle's measured heat, which includes the film's condensation: 72% for Al₂O₃.", "In 97 random steps of this kind, searched with one potential, a second search with twice the tries found a path more than 0.1 eV lower, or one with no barrier, in 16, where barriers averaged 0.9 eV. Three slower ones hadn't ended, and neither search can find a mechanism that wasn't among its routes.", "On our structures, mostly of non-metals, VASP's single points repeated 133 of r²SCAN+rVV10's barriers to 0.008 eV on average (1% of their mean size), and 159 reaction energies to 0.012 eV (1%). A finer k-mesh moved such values by under 0.01 eV on average (under 1%), and by 0.17 eV at most.", "Energies are electronic ones, extrapolated to no smearing, with no zero-point, thermal or entropy terms and no spin–orbit coupling. They hold for this slab and coverage, and the slab's size wasn't varied for this case."], "doubts": ["Some of these results are doubtful; see the notes after them."], "reacting_bonds": {"site_and_mechanism": "at the grafted Si, with the molecule's proton passed on by an OH bonded to one Ga", "bonds_to_form": ["Si105–O109", "H110–O97", "H98–H108"], "bonds_to_break": ["O109–H110", "O97–H98", "Si105–H108"]}, "outcome": "One saddle was found on the path.", "values": [{"quantity": "barrier", "definition": "The energy of the saddle less that of the adsorbed complex. The path itself starts 0.41 eV above the latter, and no barrier between those two was calculated.", "eV": {"r²SCAN+rVV10": 1.44, "HSE06-D3(BJ)": 1.52, "rev-vdW-DF2": 1.35, "RPBE": 1.19, "ωB97M-V": 1.59}, "agreement": "The slab's 4 methods with dispersion span 0.24 eV, or 17% of r²SCAN+rVV10's value.", "zero_point_term_to_add_eV": {"r²SCAN+rVV10": -0.08}}, {"quantity": "saddle's energy from the gas", "definition": "The energy of the saddle less that of the reactants apart. It's negative where the saddle lies below the gas's level.", "eV": {"r²SCAN+rVV10": 0.31, "HSE06-D3(BJ)": 0.46, "rev-vdW-DF2": 0.44, "RPBE": 0.99, "ωB97M-V": 0.58}, "agreement": "The slab's 4 methods with dispersion agree on the sign, and span 0.27 eV, or 87% of r²SCAN+rVV10's value. RPBE, without dispersion, has the same sign as r²SCAN+rVV10.", "zero_point_term_to_add_eV": {"r²SCAN+rVV10": 0.08}}, {"quantity": "reverse barrier", "definition": "The energy of the saddle less that of the path's end.", "eV": {"r²SCAN+rVV10": 1.7, "HSE06-D3(BJ)": 1.59, "rev-vdW-DF2": 1.56, "RPBE": 1.2, "ωB97M-V": 1.86}, "agreement": "The slab's 4 methods with dispersion span 0.30 eV, or 18% of r²SCAN+rVV10's value.", "zero_point_term_to_add_eV": {"r²SCAN+rVV10": 0.13}}, {"quantity": "adsorption energy", "definition": "The energy of the adsorbed complex less that of the reactants apart. It's negative where the gas binds. The value includes a change of the surface's own, in which Zn60–O61, O67–Zn73 and Zn75–O100 parted. Only places near the reacting sites were searched.", "eV": {"r²SCAN+rVV10": -1.13, "HSE06-D3(BJ)": -1.06, "rev-vdW-DF2": -0.91, "RPBE": -0.2, "ωB97M-V": -1.0}, "agreement": "The slab's 4 methods with dispersion agree on the sign, and span 0.22 eV, or 19% of r²SCAN+rVV10's value. RPBE, without dispersion, has the same sign as r²SCAN+rVV10.", "zero_point_term_to_add_eV": {"r²SCAN+rVV10": 0.16}}, {"quantity": "reaction energy", "definition": "The energy of the products apart less that of the reactants apart. It's negative where the step releases energy. The surface after was relaxed from this path's end, and may not be in its lowest form.", "eV": {"r²SCAN+rVV10": -1.33, "HSE06-D3(BJ)": -1.06, "rev-vdW-DF2": -1.07, "RPBE": -0.23, "ωB97M-V": -1.21}, "agreement": "The slab's 4 methods with dispersion agree on the sign, and span 0.27 eV, or 20% of r²SCAN+rVV10's value. RPBE, without dispersion, has the same sign as r²SCAN+rVV10.", "zero_point_term_to_add_eV": {"r²SCAN+rVV10": -0.11}}, {"quantity": "reaction energy to the lowest product found", "definition": "The same equation's energy, to the lowest product of a separate search over sites and conformers, which a learned potential proposed and DFT relaxed. No path to that product was calculated. This case's series take this value. Its route or site, before it relaxed: at the grafted Si, with the molecule's proton passed on by an OH bonded to two Zn. In it O61 is bonded to H110, Zn75 and Zn60; Si105 is bonded to H106, H107, O66 and O109; O109 is bonded to H111 and Si105; H110 is bonded to O61.", "eV": {"r²SCAN+rVV10": -1.41, "HSE06-D3(BJ)": -1.24, "rev-vdW-DF2": -1.27, "RPBE": -0.8, "ωB97M-V": -1.31}, "agreement": "The slab's 4 methods with dispersion agree on the sign, and span 0.17 eV, or 12% of r²SCAN+rVV10's value. RPBE, without dispersion, has the same sign as r²SCAN+rVV10."}, {"quantity": "reaction energy before anything leaves", "definition": "The energy of the path's end less that of the reactants apart.", "eV": {"r²SCAN+rVV10": -1.39, "HSE06-D3(BJ)": -1.13, "rev-vdW-DF2": -1.12, "RPBE": -0.21, "ωB97M-V": -1.28}, "agreement": "The slab's 4 methods with dispersion agree on the sign, and span 0.27 eV, or 19% of r²SCAN+rVV10's value. RPBE, without dispersion, has the same sign as r²SCAN+rVV10.", "zero_point_term_to_add_eV": {"r²SCAN+rVV10": -0.04}}, {"quantity": "desorption energy of what leaves", "definition": "The energy of the products apart less that of the path's end. It includes the surface's relaxation afterwards, and no barrier to it was searched for.", "eV": {"r²SCAN+rVV10": 0.06, "HSE06-D3(BJ)": 0.07, "rev-vdW-DF2": 0.05, "RPBE": -0.03, "ωB97M-V": 0.07}, "agreement": "The slab's 4 methods with dispersion agree on the sign, and span 0.02 eV.", "zero_point_term_to_add_eV": {"r²SCAN+rVV10": -0.06}}], "rate_constants": {"about": "log₁₀ of rates in s⁻¹ over one saddle at one site, by harmonic transition-state theory. Each takes its method's energies, and r²SCAN+rVV10's quantum vibrations of the atoms that the zero-point terms cover, with those under 50 cm⁻¹ raised to that. The spread is that of the methods with dispersion. It isn't the whole error, since tunnelling, other paths, anharmonic motion and the other atoms' entropy are left out. None is given where a barrier is too low for the theory, or from a molecule that the method binds by under 3kT. They haven't been checked against measurements, and aren't rates of growth or etching.", "tables": [{"of": "From the gas over the saddle. It's for a free site and an ideal gas at 1 Torr, and holds while adsorbed molecules mostly desorb again. None is given where they would mostly fill the site.", "rates": [{"celsius": 100, "log10_per_second": {"r²SCAN+rVV10": null, "HSE06-D3(BJ)": null, "rev-vdW-DF2": -5.9, "RPBE": -13.4, "ωB97M-V": null}}, {"celsius": 200, "log10_per_second": {"r²SCAN+rVV10": -3.3, "HSE06-D3(BJ)": -4.9, "rev-vdW-DF2": -4.7, "RPBE": -10.5, "ωB97M-V": -6.2}, "spread_in_decades": 2.9}, {"celsius": 300, "log10_per_second": {"r²SCAN+rVV10": -2.7, "HSE06-D3(BJ)": -4.1, "rev-vdW-DF2": -3.9, "RPBE": -8.7, "ωB97M-V": -5.1}, "spread_in_decades": 2.4}, {"celsius": 400, "log10_per_second": {"r²SCAN+rVV10": -2.3, "HSE06-D3(BJ)": -3.5, "rev-vdW-DF2": -3.3, "RPBE": -7.4, "ωB97M-V": -4.4}, "spread_in_decades": 2.1}]}, {"of": "From the adsorbed complex over the saddle. The molecule can desorb instead, so this doesn't rank gases by how readily they react.", "rates": [{"celsius": 100, "log10_per_second": {"r²SCAN+rVV10": -5.9, "HSE06-D3(BJ)": -7.0, "rev-vdW-DF2": -4.7, "RPBE": null, "ωB97M-V": -7.9}, "spread_in_decades": 3.2}, {"celsius": 200, "log10_per_second": {"r²SCAN+rVV10": -2.0, "HSE06-D3(BJ)": -2.9, "rev-vdW-DF2": -1.1, "RPBE": null, "ωB97M-V": -3.6}, "spread_in_decades": 2.5}, {"celsius": 300, "log10_per_second": {"r²SCAN+rVV10": 0.5, "HSE06-D3(BJ)": -0.2, "rev-vdW-DF2": 1.3, "RPBE": null, "ωB97M-V": -0.7}, "spread_in_decades": 2.0}, {"celsius": 400, "log10_per_second": {"r²SCAN+rVV10": 2.3, "HSE06-D3(BJ)": 1.7, "rev-vdW-DF2": 3.0, "RPBE": null, "ωB97M-V": 1.2}, "spread_in_decades": 1.8}]}]}, "notes": ["Where two minima follow each other on the path, the saddle between them wasn't located. They can differ in conformation or in bonding."], "states": {"about": "All of these are r²SCAN+rVV10's, unless a key names another method. An atom's number is its place in the cell, and a bonded neighbour is any atom within about 1.3 times the sum of the covalent radii, which at a saddle can be a mere contact. Energies count from the surface before the step, with any arriving gas far away. An imaginary wavenumber is from DFT's curvature along a direction that the optimiser's model gave, so its size is a lower limit. Stiff vibrations are the harmonic ones above 1300 cm⁻¹, of the atoms around the reacting bonds alone. A slab's gap and edges are those of the whole thin slab at its k-points, surface states and underside included, so they aren't the material's own. Where a molecule has no bound empty level, its LUMO is a state of its box. The dipole is the whole cell's, and is positive where its positive end is on top.", "in_order": [{"state": "the surface before the step", "is": "a minimum", "lengths_Å": {"H98–H108": 3.64, "O97–H98": 0.96, "Si105–H108": 1.48}, "stiff_vibrations_per_cm": [2121, 2165, 2233, 3840], "bonded_neighbours_Å": {"O97": "H98 0.96, Ga83 1.81", "H98": "O97 0.96", "Si105": "H108 1.48, H107 1.49, H106 1.50, O66 1.62", "H108": "Si105 1.48"}, "bader_charges_e": {"O97": -1.24, "H98": 0.57, "Si105": 2.96, "H108": -0.69}, "gap_eV": {"r²SCAN+rVV10": 1.88, "HSE06-D3(BJ)": 3.02}, "band_edges_from_the_vacuum_eV": {"r²SCAN+rVV10": {"highest_filled": -5.88, "lowest_empty": -4.0}, "HSE06-D3(BJ)": {"highest_filled": -6.7, "lowest_empty": -3.68}}, "dipole_e_Å": -0.36}, {"state": "the arriving gas", "is": "a molecule of H₂O", "lengths_Å": {"O109–H110": 0.96}, "stiff_vibrations_per_cm": [1642, 3811, 3913], "bonded_neighbours_Å": {"O109": "H110 0.96, H111 0.96", "H110": "O109 0.96"}, "bader_charges_e": {"O109": -1.13, "H110": 0.57}, "homo_lumo_gap_eV": {"r²SCAN+rVV10": 7.22, "HSE06-D3(BJ)": 7.97}}, {"state": "the adsorbed complex", "is": "a minimum off the path, the lowest that was found with the gas whole, which may lie at another site", "energy_eV": -1.13, "lengths_Å": {"O109–H110": 1.0, "O109–Zn60": 1.97, "H111–O61": 1.56}, "stiff_vibrations_per_cm": [1664, 2165, 2179, 2231, 2914, 3087, 3592], "bonded_neighbours_Å": {"Zn60": "O78 1.89, O40 1.93, O109 1.97, O49 2.06", "O61": "H99 0.99, Zn73 1.96, Zn75 1.97", "O109": "H110 1.00, H111 1.01, Zn60 1.97", "H110": "O109 1.00", "H111": "O109 1.01"}, "bader_charges_e": {"Zn60": 1.34, "O61": -1.27, "O109": -1.28, "H110": 0.64, "H111": 0.66, "sum over the atoms from the gas": 0.02}, "gap_eV": {"r²SCAN+rVV10": 2.23, "HSE06-D3(BJ)": 3.36}, "dipole_e_Å": -0.44, "other_bonds_since_the_reactants": "Ga58–O67, Zn60–O109 and O61–Zn73 formed, and Zn60–O61, O67–Zn73 and Zn75–O100 parted"}, {"state": "the path's start", "is": "a minimum", "energy_eV": -0.72, "lengths_Å": {"Si105–O109": 3.77, "H110–O97": 1.79, "H98–H108": 4.05, "O109–H110": 0.98, "O97–H98": 0.96, "Si105–H108": 1.48}}, {"state": "intermediate 1", "is": "a minimum", "energy_eV": 0.2, "lengths_Å": {"Si105–O109": 1.89, "H110–O97": 1.48, "H98–H108": 3.45, "O109–H110": 1.04, "O97–H98": 0.96, "Si105–H108": 1.54}}, {"state": "the saddle", "is": "a saddle", "energy_eV": 0.31, "lengths_Å": {"Si105–O109": 1.75, "H110–O97": 1.07, "H98–H108": 1.77, "O109–H110": 1.4, "O97–H98": 0.98, "Si105–H108": 1.61}, "angles_deg": {"H110–O109–Si105": 114, "H108–Si105–O109": 85, "O109–H110–O97": 164, "H98–O97–H110": 95, "O97–H98–H108": 128, "Si105–H108–H98": 128}, "imaginary_wavenumber_per_cm": 131, "stiff_vibrations_per_cm": [1572, 1657, 1713, 2097, 2135, 3465, 3782], "bonded_neighbours_Å": {"O97": "H98 0.98, H110 1.07, Ga83 1.92", "H98": "O97 0.98", "Si105": "H106 1.49, H107 1.59, H108 1.61, O66 1.66, O109 1.75", "H108": "Si105 1.61", "O109": "H111 0.96, Si105 1.75", "H110": "O97 1.07"}, "bader_charges_e": {"O97": -1.24, "H98": 0.6, "Si105": 3.05, "H108": -0.72, "O109": -1.4, "H110": 0.66}, "gap_eV": {"r²SCAN+rVV10": 1.53, "HSE06-D3(BJ)": 2.28}, "dipole_e_Å": -0.58}, {"state": "the path's end", "is": "a minimum", "energy_eV": -1.39, "lengths_Å": {"Si105–O109": 1.63, "H110–O97": 0.96, "H98–H108": 0.74, "O109–H110": 3.41, "O97–H98": 3.17, "Si105–H108": 4.51}, "stiff_vibrations_per_cm": [2140, 2174, 2943, 3807, 4387], "bonded_neighbours_Å": {"O97": "H110 0.96, Ga83 1.80", "H98": "H108 0.74", "Si105": "H106 1.49, H107 1.49, O66 1.61, O109 1.63", "H108": "H98 0.74", "O109": "H111 1.00, Si105 1.63", "H110": "O97 0.96"}, "bader_charges_e": {"O97": -1.24, "H98": -0.01, "Si105": 3.11, "H108": 0.01, "O109": -1.52, "H110": 0.57}, "gap_eV": {"r²SCAN+rVV10": 1.94, "HSE06-D3(BJ)": 3.1}, "dipole_e_Å": -0.33, "other_bonds_since_the_reactants": "Ga58–O67 formed"}, {"state": "the surface after the step", "is": "a minimum", "lengths_Å": {"Si105–O109": 1.63, "H110–O97": 0.96, "O109–H110": 3.43}, "stiff_vibrations_per_cm": [2141, 2174, 2943, 3809], "bonded_neighbours_Å": {"O97": "H110 0.96, Ga83 1.80", "Si105": "H106 1.49, H107 1.49, O66 1.61, O109 1.63", "O109": "H111 1.00, Si105 1.63", "H110": "O97 0.96"}, "bader_charges_e": {"O97": -1.24, "Si105": 3.11, "O109": -1.52, "H110": 0.57}, "gap_eV": {"r²SCAN+rVV10": 1.94, "HSE06-D3(BJ)": 3.11}, "band_edges_from_the_vacuum_eV": {"r²SCAN+rVV10": {"highest_filled": -5.92, "lowest_empty": -3.98}, "HSE06-D3(BJ)": {"highest_filled": -6.74, "lowest_empty": -3.63}}, "dipole_e_Å": -0.33, "other_bonds_since_the_reactants": "Ga58–O67 formed"}, {"state": "the leaving gas", "is": "a molecule of H₂", "lengths_Å": {"H98–H108": 0.74}, "stiff_vibrations_per_cm": [4429], "bonded_neighbours_Å": {"H98": "H108 0.74", "H108": "H98 0.74"}, "bader_charges_e": {"H98": 0.0, "H108": 0.0}, "homo_lumo_gap_eV": {"r²SCAN+rVV10": 10.91, "HSE06-D3(BJ)": 11.49}}]}, "structures": {"about": "Positions in Å of the reacting groups and the atoms that hold them, with the vacuum along +z. The slab is periodic in its plane, so two bonded atoms may be printed a cell apart. The minima and saddles are r²SCAN+rVV10's.", "the path's start": "O66 7.20 5.81 17.61; Ga83 7.03 9.25 15.57; O97 6.11 9.69 17.08; H98 6.26 10.63 17.24; Si105 5.64 6.24 17.78; H106 4.82 4.99 17.94; H107 5.12 6.94 16.57; H108 5.41 7.07 18.98; O109 3.56 9.37 18.09; H110 4.50 9.51 17.83; H111 3.11 10.22 17.93", "the saddle": "O66 7.14 5.38 17.24; Ga83 7.06 9.20 15.50; O97 5.92 9.27 17.04; H98 6.44 9.01 17.83; Si105 5.88 6.04 18.09; H106 5.67 5.72 19.54; H107 4.89 4.86 17.65; H108 6.70 7.37 18.46; O109 4.77 7.13 17.28; H110 5.31 8.39 17.02; H111 4.11 6.67 16.75", "the path's end": "O66 6.92 6.01 17.21; Ga83 7.09 9.28 15.46; O97 6.69 9.49 17.21; H98 8.28 7.83 19.39; Si105 5.33 6.19 17.09; H106 4.88 7.37 17.87; H107 4.71 4.98 17.72; H108 8.99 7.68 19.25; O109 4.74 6.44 15.60; H110 6.22 8.76 17.61; H111 4.67 5.75 14.86"}, "notes_on_the_results": {"doubts": ["The path's start lies 0.41 eV above the adsorbed complex. No path up to it was converged, so a higher saddle may lie there. Or a much easier way may start from that complex.", "Intermediate 1 lies 0.92 eV above the path's start. No path up to it was converged, so a higher saddle may lie there.", "In the adsorbed complex, from which the barrier counts, the gas is bonded to Zn60 and not to the reacting site. It binds there by 1.13 eV in r²SCAN+rVV10, so much of that value may be its release, and not the reaction's own barrier."]}, "run_times": ["search for the lowest product with the learned potential PET-MAD and D3(BJ), 2 runs (111 to 130 atoms): 556 to 946 s each on 16 vCPUs (AMD EPYC).", "first guesses at the step's saddles with the learned potential PET-MAD and D3(BJ), 2 runs (111 to 130 atoms): 354 to 613 s each on 16 vCPUs (AMD EPYC).", "relaxations with a learned potential, and not DFT, 3 runs (108 to 111 atoms): 34 to 45 s each on one shared H100.", "checks of the proposed structures with the learned potential PET-MAD and D3(BJ), 3 runs (111 to 130 atoms): 30 to 252 s each on 8 vCPUs (AMD EPYC, Intel Xeon).", "r²SCAN+rVV10 relaxation in our DFT code, with the learned potential PET-MAD choosing the steps, 15 runs (105 to 111 atoms): 38 to 221 s each on 16 vCPUs (AMD EPYC, Intel Xeon).", "r²SCAN+rVV10 single point in our DFT code, with a search for lower electronic states, 19 runs (105 to 111 atoms): 45 to 283 s each on 16 vCPUs (AMD EPYC, Intel Xeon).", "r²SCAN+rVV10 relaxation of a molecule in our DFT code, with the learned potential PET-MAD choosing the steps, 3 runs (2 to 25 atoms): 12 to 45 s each on 8 vCPUs (AMD EPYC, Intel Xeon).", "r²SCAN+rVV10 single point of a molecule in our DFT code, with a search for lower electronic states, 3 runs (2 to 25 atoms): 15 to 52 s each on 8 vCPUs (AMD EPYC, Intel Xeon).", "search for the step's paths with the learned potential PET-MAD and D3(BJ) (111 atoms): 5,608 s on 16 vCPUs (Intel Xeon).", "searches for saddles and their ends with a learned potential, and not DFT, 3 runs (111 atoms): 35 to 719 s each on one shared H100.", "turning groups about their bonds, with no energies: 3 s on 4 vCPUs (AMD EPYC).", "r²SCAN+rVV10 search for saddles and their ends in our DFT code, with the learned potential PET-MAD choosing the steps (111 atoms): 4,271 s on 16 vCPUs (Intel Xeon).", "rev-vdW-DF2 single point in our DFT code, with a search for lower electronic states, 2 runs (108 to 109 atoms): 39 to 77 s each on 16 vCPUs (AMD EPYC, Intel Xeon).", "RPBE single point in our DFT code, with a search for lower electronic states, 2 runs (108 to 109 atoms): 31 to 44 s each on 16 vCPUs (AMD EPYC, Intel Xeon).", "HSE06-D3(BJ) single point in our DFT code, with a search for lower electronic states (109 atoms): 15 s on one H100.", "ωB97M-V single point in our DFT code, with a search for lower electronic states (109 atoms): 25 s on one H100.", "rev-vdW-DF2 single point of a molecule in our DFT code, with a search for lower electronic states, 2 runs (2 to 3 atoms): 11 to 19 s each on 8 vCPUs (AMD EPYC, Intel Xeon).", "RPBE single point of a molecule in our DFT code, with a search for lower electronic states, 2 runs (2 to 3 atoms): 6 to 11 s each on 8 vCPUs (AMD EPYC, Intel Xeon).", "HSE06-D3(BJ) single point of a molecule in our DFT code, with a search for lower electronic states, 2 runs (2 to 3 atoms): 12 to 17 s each on 8 vCPUs (AMD EPYC, Intel Xeon).", "ωB97M-V single point of a molecule in our DFT code, with a search for lower electronic states, 2 runs (2 to 3 atoms): 34 to 63 s each on 8 vCPUs (AMD EPYC, Intel Xeon).", "HSE06-D3(BJ) single point in our DFT code, with a search for lower electronic states (108 atoms): 558 s on 16 vCPUs (Intel Xeon).", "ωB97M-V single point in our DFT code, with a search for lower electronic states (108 atoms): 747 s on 16 vCPUs (Intel Xeon).", "rev-vdW-DF2 single points on 4 structures in our DFT code, with a search for lower electronic states (111 atoms): 260 s on 16 vCPUs (Intel Xeon).", "RPBE single points on 4 structures in our DFT code, with a search for lower electronic states (111 atoms): 108 s on 16 vCPUs (AMD EPYC).", "HSE06-D3(BJ) single points on 4 structures in our DFT code, with a search for lower electronic states (111 atoms): 54 s on one H100.", "ωB97M-V single points on 4 structures in our DFT code, with a search for lower electronic states (111 atoms): 133 s on one H100.", "r²SCAN+rVV10 force constants by finite differences in our DFT code, 5 runs (108 to 111 atoms): 616 to 1,392 s each on 16 vCPUs (Intel Xeon).", "r²SCAN+rVV10 force constants by finite differences in our DFT code, 2 runs (2 to 3 atoms): 35 to 47 s each on 8 vCPUs (AMD EPYC, Intel Xeon)."]}